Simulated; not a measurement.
{"reaction": "S(NMe2)2 → SH(NMe2) + MeN=CH2", "what": "β-Hydride elimination from NMe2 in bis(dimethylamido)sulfur, in the gas", "ligands": {"NMe2": "dimethylamido"}, "about": "Each species is calculated as one uncharged molecule in vacuum, in its lowest form found, whatever its form in a real solid, liquid or vapour. Molecules are chosen to fill series, and some have never been made.", "series": ["β-Hydride elimination from NMe2 in M(NMe2)2, in the gas", "β-Hydride elimination from X in SX2, in the gas"], "method": {"program": "The DFT code, in Gaussian basis sets, with all electrons and scalar relativity (X2C).", "structures": "Shapes, conformers and spins were searched with the learned potential OrbMol-v2. The lowest few of each spin were then relaxed in PBE0-D3(BJ), which also gave the harmonic vibrations. That used x2c-TZVPPall on C and H, and the energies' basis on other atoms.", "energies": "Single points on those structures, each with a search for lower electronic states, in x2c-TZVPPall (quadruple zeta from K on) with added diffuse functions, and with no counterpoise correction. Open shells are unrestricted, and so is a singlet where that lowers it. Each species has the spin that is lowest in ωB97M-V, which is the main method. ωB97M(2) is a double hybrid.", "CCSD(T)": "On restricted Hartree–Fock orbitals, in x2c-TZVPPall, plus MP2's change on going to x2c-QZVPPall with added diffuse functions. Hf to Hg instead have cc-pwCVTZ-PP and cc-pwCVQZ-PP, with core potentials. The valence is correlated, with any shells just under it, and the rest is frozen. It isn't extrapolated to a complete basis.", "thermal_terms": "An ideal gas at 1 bar, of rigid rotors with PBE0-D3(BJ)'s unscaled harmonic vibrations. The entropy of modes under about 100 cm⁻¹ is damped by Grimme's formula. Only one conformer counts, so entropies and free energies of floppy molecules are rough. All the methods share these terms, and the spin–orbit shift.", "charges_and_bond_orders": "Intrinsic charges and spin populations come from the DFT code's own form of intrinsic atomic orbitals, and bond orders are Wiberg–Mayer indices in similar orbitals.", "spin_orbit_coupling": "Only degenerate radicals' first-order lowering is counted, from their PBE0 orbitals, or for a free atom from the DFT code's built-in PBE atom."}, "check_against_measurements": "This kind of step is unchecked, as the check had no such case. On 16 measured enthalpies of reductive elimination (of H2, CH4, SiH4 or a halogen, mostly from groups 13 and 14), ωB97M-V is off by a mean of 11 kJ/mol (3.7%), and passes the marks that were set beforehand.", "check_of_the_search": "Of 139 random reactions that were searched again, with 2.5 times the effort and other random starts, 0 of 263 species and 2 of 32 saddles came out over 4 kJ/mol lower. The largest fall in a barrier was 41 kJ/mol (13%). The reaction enthalpies moved by a mean of 0.1 kJ/mol (0.04%). That leaves out 1 whose repeat hadn't ended.", "products_less_reactants": {"enthalpy_at_298_K_kJ_per_mol": {"ωB97M-V": 60.6, "PBE0-D3(BJ)": 73.9, "r²SCAN-D4": 65.7, "ωB97M(2)": 60.7, "CCSD(T)": 53.8}, "agreement": "The 5 values agree on its sign. They span 20 kJ/mol, or 33% of ωB97M-V's.", "its_parts_kJ_per_mol": {"ωB97M-V electronic energy": 75.5, "spin–orbit shift": 0.0, "PBE0-D3(BJ) zero-point energy": -16.3, "heating to 298 K": 1.4}, "PBE0-D3(BJ)_entropy_at_298_K_J_per_mol_K": 178, "ωB97M-V_Gibbs_energy_at_1_bar_kJ_per_mol": {"298 K": 8, "500 K": -29, "700 K": -66}, "D3(BJ)_dispersion's_part_of_PBE0's_value_kJ_per_mol": 14.2}, "barrier": {"path": "One step, in the reactant's spin, in which a hydrogen moves from the ligand's β carbon to the centre, through a four-membered ring. No other mechanism was searched, and one may be faster.", "no_result": "The learned potential OrbMol-v2 found a saddle point, but neither PBE0-D3(BJ) nor ωB97M-V gave one from it that joins these reactants and products. That doesn't show that there is none."}, "species": [{"species": "S(NMe2)2", "name": "bis(dimethylamido)sulfur", "formula": "C4H12N2S", "spin": "singlet", "starts_relaxed": {"by the learned potential": 32, "by DFT, until clearly higher": 1}, "in_PBE0-D3(BJ)": {"bonds_to_the_centre": [{"ligand": "NMe2", "count": 2, "distances_Å": {"S–N": 1.671}, "bond_order": 0.96, "relaxed_force_constant_N_per_m": 341, "ligand's_intrinsic_charge_e": -0.2}], "angles_degrees": {"N–S–N": [112]}, "centre's_charge_e": {"intrinsic": 0.41, "Bader": 0.92}, "dipole_moment_D": 2.26, "highest_filled_level_eV": -6.25, "orbital_gap_eV": 5.97, "zero_point_energy_kJ_per_mol": 436.0, "entropy_at_298_K_J_per_mol_K": 389, "strongest_harmonic_infrared_bands_[cm⁻¹,km/mol]": [[671, 83], [985, 121], [2986, 83], [2992, 169], [3058, 187]], "atoms_Å": "S 0.000 0.000 0.000; C 0.205 2.298 -1.382; N -0.421 1.591 -0.288; C -1.768 2.027 0.003; H -0.326 2.159 -2.335; H 0.224 3.371 -1.165; H 1.229 1.949 -1.500; H -1.768 3.097 0.234; H -2.145 1.484 0.869; H -2.456 1.866 -0.839; C -0.091 -1.073 -2.465; N -0.652 -1.040 -1.133; C -2.064 -1.345 -1.080; H -0.544 -0.327 -3.134; H 0.980 -0.886 -2.411; H -0.252 -2.060 -2.909; H -2.393 -1.351 -0.042; H -2.244 -2.335 -1.510; H -2.675 -0.621 -1.638"}}, {"species": "SH(NMe2)", "name": "(dimethylamido)hydridosulfur", "formula": "C2H7NS", "spin": "singlet", "starts_relaxed": {"by the learned potential": 24, "by DFT, until clearly higher": 1}, "in_PBE0-D3(BJ)": {"bonds_to_the_centre": [{"ligand": "H", "count": 1, "distances_Å": {"S–H": 1.362}, "bond_order": 0.92, "relaxed_force_constant_N_per_m": 364, "ligand's_intrinsic_charge_e": 0.06}, {"ligand": "NMe2", "count": 1, "distances_Å": {"S–N": 1.685}, "bond_order": 1.0, "relaxed_force_constant_N_per_m": 351, "ligand's_intrinsic_charge_e": -0.15}], "angles_degrees": {"H–S–N": [101]}, "centre's_charge_e": {"intrinsic": 0.09, "Bader": 0.47}, "dipole_moment_D": 1.8, "highest_filled_level_eV": -6.94, "orbital_gap_eV": 6.67, "zero_point_energy_kJ_per_mol": 240.5, "entropy_at_298_K_J_per_mol_K": 306, "strongest_harmonic_infrared_bands_[cm⁻¹,km/mol]": [[988, 56], [1485, 33], [2522, 46], [2970, 128], [3081, 63]], "atoms_Å": "S 0.000 0.000 0.000; H -1.340 0.224 -0.093; C 0.321 2.575 0.481; N 0.466 1.246 1.034; C -0.051 1.136 2.382; H -0.734 2.874 0.382; H 0.786 2.615 -0.503; H 0.821 3.293 1.136; H 0.452 1.867 3.019; H -1.135 1.324 2.430; H 0.145 0.138 2.769"}}, {"species": "MeN=CH2", "name": "N-methylmethanimine", "formula": "C2H5N", "smiles": "C=NC", "spin": "singlet"}], "run_times": ["search over shapes, conformers and spins, with the learned potential OrbMol-v2, 3 runs (8 to 19 atoms): 22 to 57 s each on 4 vCPUs (AMD EPYC).", "PBE0-D3(BJ) relaxations and vibrations, in the DFT code (19 atoms): 67 s on 8 vCPUs (AMD EPYC).", "single points in four functionals, with PBE0's charges and bond orders, in the DFT code (19 atoms): 86 s on 8 vCPUs (AMD EPYC).", "PBE0-D3(BJ) relaxations and vibrations, in the DFT code, 2 runs (8 to 11 atoms): 34 to 61 s each on 4 vCPUs (AMD EPYC).", "single points in four functionals, with PBE0's charges and bond orders, in the DFT code, 2 runs (8 to 11 atoms): 23 to 37 s each on 4 vCPUs (AMD EPYC).", "CCSD(T) in a triple-zeta basis, and MP2 in a quadruple-zeta one, in the DFT code (19 atoms): 203 s on 16 vCPUs (AMD EPYC).", "CCSD(T) in a triple-zeta basis, and MP2 in a quadruple-zeta one, in the DFT code, 2 runs (8 to 11 atoms): 6 to 35 s each on 8 vCPUs (AMD EPYC).", "search for the saddle point, with the learned potential OrbMol-v2 (19 atoms): 275 s on 4 vCPUs (AMD EPYC).", "PBE0-D3(BJ) saddle search and vibrations, in the DFT code (19 atoms): 195 s on 8 vCPUs (AMD EPYC).", "ωB97M-V saddle search, relaxations and vibrations, in the DFT code (19 atoms): 667 s on 16 vCPUs (AMD EPYC)."]}